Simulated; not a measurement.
{"formula": "Rb4U3Si4O17", "space_group": "C2/m", "property": "orbital make-up of the electronic states", "method": {"name": "r²SCAN+U (U = 1 eV on uranium), with Löwdin's projections of the states", "program": "dft", "known_error": "We haven't tested it with a U on an f shell, and without a U another choice of orbitals often changes a share by 10 to 60% of itself, and typically moves a centre by 0.1 eV, or by 0.3 for an early metal's d and 0.7 for a metal's p."}, "notes": ["The DFT code projects the states on free atoms' orbitals, made orthogonal by Löwdin's method, and our own script averages over energy, so counts and shares are approximate.", "A shell's centre is the mean energy of the middle 80% of its filled states, over all its element's atoms, and its marks are the means around their 10% and 90% points. Its count includes its share of the bonds, so a formally empty shell has one too.", "What a shell has below the lowest energy that is counted, as in the 2s bands of N, O and F, is left out, so its count can be short.", "Energies are from the valence-band top, and states are counted down to −12 eV, or −17 for Rb 4p. A shell may have gaps between its marks, so its centre is a mean and needn't be a level. Weight in a distant band can pull a mark far out, and the centre too.", "The U lowers the filled states of the shell that it acts on and raises the empty ones, so these figures depend on its size.", "In reality the 5f states of U are much changed by spin–orbit coupling and by correlation, which are left out, so their figures are only a rough guide.", "The shares of the highest filled and the lowest empty state are means over any states that are degenerate with them. Those within 0.3 eV can differ, since a flatter band nearby can outweigh that state.", "The rest of the states lies in shells that aren't named, such as most elements' outer s, or in no orbital, as between the atoms. Most metals' empty p shells aren't projected on, so their neighbours' counts and shares take in part of that weight.", "The d shell of U is wide enough to take in part of the neighbours' states, so its weight in the filled states can be too high.", "These states are calculated without spin–orbit coupling, which would split Rb 4p.", "The remaining notes are on the crystal's structure and ground state.", "The ground state's moments on uranium are the spins alone, without the orbital moments that spin–orbit coupling brings. The real moments on uranium, and their order, may be quite different, or they may vanish.", "In our tests on UO₂, CeO₂ and CeF₃, the gap in r²SCAN+U was about 1 to 3 eV too narrow (against the measured gaps in Chen and Kaltsoyannis, J. Phys. Chem. C 126, 11426, 2022; Lukens et al., Chemical Science, 2023; and Itoh et al., Journal of Luminescence, 2009).", "With spin–orbit coupling a gap in r²SCAN+U is usually too narrow, so it needn't be nearer the real one than the gap without.", "r²SCAN+U can choose the wrong magnetic order, or give one to a crystal that really has none."], "caution": "The crystal's structure or ground state is in some doubt; see the notes after the results.", "values": {"filled_shells": {"Rb 4p": {"electrons_per_atom": 6.0, "centre_eV": -11.47, "lower_mark_eV": -11.7, "upper_mark_eV": -11.3}, "U 6d": {"electrons_per_atom": 1.5, "centre_eV": -5.34, "lower_mark_eV": -7.3, "upper_mark_eV": -3.8}, "U 5f": {"electrons_per_atom": 2.6, "centre_eV": -2.37, "lower_mark_eV": -5.0, "upper_mark_eV": -0.1}, "Si 3p": {"electrons_per_atom": 0.9, "centre_eV": -6.27, "lower_mark_eV": -8.5, "upper_mark_eV": -4.3}, "O 2p": {"electrons_per_atom": 4.9, "centre_eV": -4.56, "lower_mark_eV": -7.2, "upper_mark_eV": -3.0}}, "shares_within_0.3_eV_of_the_valence_band_top_percent": {"U 5f": 91, "O 2p": 7, "the rest": 2}, "shares_within_0.3_eV_of_the_conduction_band_bottom_percent": {"U 5f": 90, "O 2p": 6, "U 6d": 1, "Si 3p": 1, "the rest": 2}, "shares_of_the_highest_filled_state_percent": {"U 5f": 90, "O 2p": 8, "the rest": 2}, "shares_of_the_lowest_empty_state_percent": {"U 5f": 87, "O 2p": 8, "Si 3p": 1, "the rest": 4}}, "structure": {"cell": {"a": 11.516, "b": 7.557, "c": 11.747, "beta": 108.05}, "sites": [["Rb", "4i", 0.3042, 0, 0.4817], ["Rb", "4i", 0.345, 0, 0.0674], ["U", "2a", 0, 0, 0], ["U", "4i", 0.0554, 0, 0.6869], ["Si", "8j", 0.1578, 0.2951, 0.2365], ["O", "2c", 0, 0, 0.5], ["O", "4i", 0.1074, 0, 0.8667], ["O", "4i", 0.3932, 0, 0.7844], ["O", "8j", 0.0871, 0.2001, 0.3203], ["O", "8j", 0.1281, 0.2061, 0.1054], ["O", "8j", 0.197, 0.2024, 0.69]], "relaxed_in": "r²SCAN+U (U = 1 eV on uranium)", "starting_structure": "a guess, made by putting other elements into another crystal's structure, and relaxing or resizing it with learned potentials"}, "ground_state": {"method": "r²SCAN+U", "program": "dft", "energy_above_hull_meV_per_atom": 11, "magnetic_order": "antiferromagnetic"}, "notes_on_the_results": {"notes": ["The highest energy at which Rb 4p holds most of the states is −11.26 eV, and the next band begins 1.35 eV above that.", "The remaining notes are on the crystal's structure and ground state.", "The electrons with a U may settle in several states, and this is the lowest that a search found in this cell.", "The ground state's band edges weren't searched for again with spin–orbit coupling, so its gap with that may be too wide."]}, "run_times": {"this_property": ["r²SCAN+U single point with density of states (56 atoms, 48 k-points, 320-point k-mesh for the density of states, spin-polarised): 16 min on 16 vCPUs (Intel Xeon)."]}}